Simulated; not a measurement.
{"what": "One Xe atom of 25 eV hits bare W(110), along the normal, as an ion from a plasma would", "aimed_at": "a point 0.1 Å from the highest W atom", "series": "Other records change one of the energy, the projectile, the angle, the aim and the surface.", "method": "Born–Oppenheimer dynamics on r²SCAN forces from plane-wave PAW DFT in VASP, at a cutoff of 400 eV, with the PAW files W_sv_GW and Xe_GW, the Γ point, Gaussian smearing of 0.2 eV and no dipole correction. Our script moved the atoms by velocity Verlet, with a varying time step. The slab was relaxed in r²SCAN, to forces of 0.03 eV/Å, and starts at rest, with no thermal or zero-point motion. The Xe arrives as a neutral atom with 25 eV far from the surface, and stands for an ion that has been neutralised on its way in. The atoms at the slab's back are on weak springs, with friction and a mass of at least 16 daltons, so that they take up the shock as a deep solid would. Atoms over 5.4 Å to the side of the first contact have a weaker friction, which takes up what would have spread sideways, unless the projectile has touched them or they're off their sites. Spin-polarised states are tried as atoms come loose, but only for H and for those with two or more unpaired electrons when free, and not always for fast ones, which can be taken out from 1 Å beyond a bond's length. If a trial's state is lower, and the atom or group that gains the moment is loose, that gets the difference back as motion, having been pulled back by too high a state. Otherwise the difference is lost. Whatever comes clear of the slab is taken out of the cell, and its energy is corrected for the rest of its way by calculating it and the slab apart. The run ends 60 fs after the last atom had 1 eV or was on its way out, or at a limit of time or steps. It goes on for up to 510 fs after the hardest collision while a halogen, or a projectile heavier than He, is driven in and most of the energy is potential, since it may then rebound. If a bond has changed, an atom other than H is over 2 Å from its place, or the slab has gained or lost an atom, it's then relaxed with its back held, which is a sudden quench.", "surface": "The slab was cut from the bulk crystal, with 5 atomic layers. The lowest 2 are held at the bulk's places. For this impact it was repeated sideways, to 2.17 times the area. The cell is W₁₃₀, over 184 Å², and 8.9 Å thick. Here only 26 atoms count as its back, and the rest are free.", "known_errors": "This is one trajectory, and no yield or mean. The first collision changes smoothly with the aim and the energy, but what leaves and what damage stays can change wholly with a shift of a few tenths of an Å, as a real surface's vibrations would bring. The surface is undamaged, where one under a plasma is soon disordered. The electrons stay in their ground state, so an ion's neutralisation energy and any heating of the electrons are left out. The usual cells' sizes and frictions were tested with the learned potential NEP89 and a ZBL repulsion, on 780 impacts of Ar at 25 to 75 eV on 13 surfaces, against cells of about 800 to 1,500 atoms, which for the amorphous ones were wider but no deeper. The projectile's fate was the same in 97%, and the energy that it kept differed by a mean 0.4% of the impact's. Where either cell lost an atom off its top, both lost as many in about 70%. The counts of broken bonds differed by 28% of their mean. In r²SCAN this method passed our check against measured scattering and trapping of noble gases on Pt and W, which doesn't test damage or sputtering. For Xe of 4 to 14 eV on Pt(111), the 89 of 96 trajectories that left at the measured angles lost a mean 47% of their energy, against 53% measured at 800 K (Rettner, Barker and Bethune, Phys. Rev. Lett. 67, 2183 (1991), read off a later replot). Their mean error was 11% of the loss, and 34% of its larger changes, of which 94% had the right sign. That met the mark that we had set beforehand. Of He atoms of 8, 15 and 25 eV on W(100), in a narrower cell of 64 atoms with the c(2×2) reconstruction, 0 of 32, 4 of 32, 9 of 32 weren't reflected, which a thin slab and a short run overstate, against 1%, 6%, 20% measured (van Gorkum and Kornelsen, Radiat. Eff. 52, 25 (1980)). That met the mark that we had set beforehand.", "depths": "Depths count down from the host's top, which is the highest atom of its own elements in the slab at rest, outside any loose molecule, and are negative above that. Bonds are judged by distance.", "first_atoms_near_the_line_of_flight_in_r²SCAN": [{"atom": "W", "depth_Å": 0.0, "off_the_line_by_Å": 0.1, "bonded_to": "10 W", "its_shortest_bond_Å": 2.67, "Bader_charge_e": -0.06}, {"atom": "W", "depth_Å": 2.15, "off_the_line_by_Å": 1.48, "bonded_to": "14 W", "its_shortest_bond_Å": 2.67, "Bader_charge_e": 0.05}, {"atom": "W", "depth_Å": 2.15, "off_the_line_by_Å": 1.68, "bonded_to": "14 W", "its_shortest_bond_Å": 2.67, "Bader_charge_e": 0.05}, {"atom": "W", "depth_Å": 4.4, "off_the_line_by_Å": 0.1, "bonded_to": "14 W", "its_shortest_bond_Å": 2.74, "Bader_charge_e": 0.01}], "outcome_in_r²SCAN": "The Xe is reflected, and keeps 2.55 eV (10.2% of its energy). Nothing else leaves within 417 fs. No bond is left broken or new.", "the_trajectory_in_r²SCAN": {"fs": 417, "steps": 90, "the_projectile's_greatest_depth_Å": -1.62, "its_closest_approaches_Å": {"W": 1.82}, "what_came_clear": [{"what": "Xe", "through": "the top", "clear_after_fs": 207, "kinetic_energy_far_away_eV": 2.55, "degrees_from_the_normal": 14, "turned_by_degrees": 166, "cost_of_the_rest_of_its_way_when_taken_out_eV": 0.05}], "greatest_kinetic_energy_of_one_of_the_slab's_atoms_eV": {"W": {"in_the_trajectory": 16.95, "from_a_head-on_collision_of_two_free_atoms": 24.3}}, "where_the_energy_is_at_the_end_eV": {"the_motion_of_all_that_left": 2.55, "the_motion_of_all_that_stayed": 5.18, "potential_energy": 10.61, "taken_up_by_friction": 6.8, "lost_by_the_total's_error": -0.14}, "some_steps": {"columns": ["fs", "the projectile's depth, Å", "its kinetic energy, eV", "its nearest atom, Å", "the slab's kinetic energy, eV", "the potential energy, eV"], "rows": [[1.3, -4.67, 25.05, "W 4.67", 0.0, -0.05], [11.6, -4.05, 25.07, "W 4.05", 0.0, -0.07], [22.3, -3.4, 25.05, "W 3.40", 0.0, -0.06], [33.0, -2.75, 24.64, "W 2.75", 0.0, 0.35], [44.1, -2.1, 19.53, "W 2.11", 0.12, 5.28], [54.9, -1.67, 2.66, "W 1.82", 6.37, 16.15], [76.6, -1.79, 1.61, "W 2.78", 13.6, 9.87], [111.5, -2.38, 2.39, "W 3.56", 9.63, 13.01], [147.4, -3.05, 2.61, "W 4.05", 6.85, 15.52], [183.4, -3.74, 2.62, "W 4.62", 5.25, 16.79], [225.4, null, null, null, 8.62, 11.6], [393.4, null, null, null, 6.51, 9.62]]}}, "the_hardest_collision": {"about": "The step with the greatest force on the projectile, before anything had left. Its potential energy counts from the slab at rest and the projectile far away, and is a single point in each method on r²SCAN's structures. ", "fs": 54.9, "depth_Å": -1.67, "nearest_atom": "W", "distance_Å": 1.82, "r²SCAN_force_eV_per_Å": 57.1, "the_projectile's_kinetic_energy_eV": 2.66, "potential_energy_eV": {"r²SCAN": 16.15, "r²SCAN+rVV10": 15.8, "PBEsol": 15.08, "RPBE": 16.8}, "the_methods'_spread": "1.72 eV, which is 7% of the impact's energy"}, "starting_structure": {"about": "36 atoms at and beneath the first contact, relaxed in r²SCAN. All places are in Cartesian Å, with x and y from the aim, and z from the host's top. The line of flight crosses x = y = 0 at z = 0.00.", "cell": [[8.579, -10.784, 0.0], [13.821, 4.044, 0.0], [0.0, 0.0, 22.9]], "atoms": ["W -0.09 -0.03 0.00", "W 2.29 -1.38 0.00", "W 0.38 2.66 0.00", "W -0.57 -2.73 0.00", "W -2.48 1.31 0.00", "W 2.77 1.31 0.00", "W -2.95 -1.38 0.00", "W 1.81 -4.08 0.00", "W -2.00 4.01 0.00", "W 5.15 -0.03 0.00", "W 3.24 4.01 0.00", "W -3.43 -4.08 0.00", "W -5.34 -0.03 0.00", "W 4.67 -2.73 0.00", "W 0.86 5.36 0.00", "W 1.34 0.64 -2.15", "W -1.52 -0.71 -2.15", "W 0.86 -2.06 -2.15", "W -1.05 1.99 -2.15", "W 3.72 -0.71 -2.15", "W 1.81 3.34 -2.15", "W -2.00 -3.40 -2.15", "W -3.91 0.64 -2.15", "W 4.20 1.99 -2.15", "W 3.24 -3.40 -2.15", "W -0.57 4.68 -2.15", "W 0.38 -4.75 -2.15", "W -3.43 3.34 -2.15", "W -4.38 -2.06 -2.15", "W -0.09 -0.03 -4.40", "W 2.29 -1.38 -4.40", "W 0.38 2.66 -4.40", "W -0.57 -2.73 -4.40", "W -2.48 1.31 -4.40", "W 2.77 1.31 -4.40", "W -2.95 -1.38 -4.40"]}, "run_times": ["r²SCAN relaxation in VASP, 2 runs (130 atoms): 6,508 to 8,967 s each on 32 vCPUs (AMD EPYC).", "single points of a free atom or molecule in VASP, in several spin states (r²SCAN) (1 atoms): 139 s on 16 vCPUs (AMD EPYC).", "a leg of a r²SCAN trajectory in VASP, 3 runs (131 atoms): 4,180 to 12,285 s each on 32 vCPUs (AMD EPYC, Intel Xeon).", "single points in VASP (r²SCAN, r²SCAN+rVV10, PBEsol, RPBE), 2 runs (130 to 131 atoms): 1,585 to 1,885 s each on 32 vCPUs (AMD EPYC, Intel Xeon).", "single points of a free atom or molecule in VASP, in several spin states (r²SCAN, r²SCAN+rVV10, PBEsol, RPBE) (1 atoms): 111 s on 16 vCPUs (AMD EPYC).", "r²SCAN relaxation in VASP, after an impact (130 atoms): 3,857 s on 32 vCPUs (Intel Xeon).", "r²SCAN single point in VASP, with Bader's charges by critic2 (130 atoms): 938 s on 32 vCPUs (AMD EPYC)."]}